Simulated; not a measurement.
{"formula": "CaLaCo4P4", "space_group": "P4/mmm", "property": "relaxed structure and formation energy", "method": {"name": "r²SCAN", "program": "dft", "known_error": "On magnetic metals in our tests, it missed measured formation enthalpies by 0.08 eV per atom and volumes by 2% on average. Its competing phases and elements may have used any of our builds. Put on one zero, their energies agreed within 0.13 meV per atom in nine of ten, but about one magnetic run in fifty ended in another state."}, "notes": ["A learned potential took the relaxation's first steps, and DFT finished it. No distortion of lower symmetry was looked for, except any that an order of spins or orbitals brings, so the crystal may be unstable against one.", "The hull is built from a list of measured and predicted phases of these elements, in the same method. Most of those were relaxed by a learned potential and then loosely by DFT, which in a few left the potential's cell as it was.", "In our tests the cohesive energies of 22 transition metals missed by 0.4 eV per atom on average, and a compound carries its elements' errors in proportion.", "The states at the Fermi level are averaged over about 0.1 eV.", "A label such as P1 counts that element's sites, in the structure's order.", "Our list of phases has no other structure of this formula, so none was compared.", "r²SCAN puts the magnetic metals Cr, Fe and Co too low in energy beside many of their compounds, so one that has been made can seem unstable, most of all where that element is among its competing phases. In our tests, the formation energies of CoSb, Co₂P, Zr₂Co, HfCo₂, FeGe, FeSi and Cr₃Si lay about 0.1 to 0.2 eV per atom above measured ones, but those of Pt's alloys with Cr or Fe (CrPt₃, FePt, FePt₃ and Fe₃Pt) lay about as far below.", "r²SCAN can give a metal moments that are too large, or that the real one lacks, and can choose the wrong order."], "caution": "Some of these results are doubtful; see the notes after them.", "structure": {"cell": {"a": 3.828, "c": 10.238}, "sites": [["Ca", "1a", 0, 0, 0], ["La", "1d", 0.5, 0.5, 0.5], ["Co", "4i", 0, 0.5, 0.2331], ["P", "2g", 0, 0, 0.3405], ["P", "2h", 0.5, 0.5, 0.1253]], "relaxed_in": "r²SCAN", "before_relaxation": {"source": "a guess, made by putting other elements into another crystal's structure, and relaxing or resizing it with learned potentials", "space_group": "P4/mmm", "cell": {"a": 3.824, "c": 10.304}, "sites": [["Ca", "1a", 0, 0, 0], ["La", "1d", 0.5, 0.5, 0.5], ["Co", "4i", 0, 0.5, 0.2336], ["P", "2g", 0, 0, 0.3412], ["P", "2h", 0.5, 0.5, 0.127]]}}, "values": {"formation_energy_eV_per_atom": -0.933, "energy_above_hull_meV_per_atom": 1, "cohesive_energy_eV_per_atom": 4.78, "band_gap_eV": 0.0, "states_at_fermi_level_per_eV_per_atom": 0.5, "unenhanced_sommerfeld_coefficient_mJ_per_K2_per_mol_of_atoms": 1.17, "density_g_per_cm3": 5.96, "volume_Å3_per_atom": 15.0, "magnetic_order": "ferromagnetic", "kind_of_order_is_decided_in_this_method": false, "net_moment_μB_per_formula_unit": 2.96, "dimensions_of_bonding": 3, "is_polar": false, "nearest_neighbours_Å": {"Co–P": 2.21, "Ca–P": 3.0, "La–P": 3.16}, "neighbours": {"Ca": "8 P at 3.00 Å [distorted CaP₈ cube; 2 more P at 3.49 Å]", "La": "8 P at 3.16 Å, 8 Co at 3.34 Å and 4 La at 3.83 Å [LaP₈ cube; 2 more P at 3.84 Å]", "Co": "4 P at 2.21 Å, 4 Co at 2.71 Å, 2 Ca at 3.06 Å and 2 La at 3.34 Å [CoP₄ tetrahedron, angles 104 to 120°]", "P1": "4 Co at 2.21 Å and 4 La at 3.16 Å", "P2": "4 Co at 2.21 Å, 1 P at 2.57 Å and 4 Ca at 3.00 Å"}, "shortest_distances_of_other_pairs_Å": {"Ca–Ca": 3.83}, "lowest_mixture_of_other_formulas": [{"formula": "CaCo2P2", "space_group": "I4/mmm", "share_of_atoms": 0.5, "formation_energy_eV_per_atom": -0.858, "structure_is_from": "the Materials Project"}, {"formula": "LaCo2P2", "space_group": "I4/mmm", "share_of_atoms": 0.5, "formation_energy_eV_per_atom": -1.01, "structure_is_from": "the Materials Project"}], "energy_above_that_mixture_meV_per_atom": 1}, "notes_on_the_results": {"notes": ["Through its 8 P, Ca shares faces with 4 Ca, edges with 4 Ca and 8 Co, and corners with 16 Co. Through its 8 P, La shares faces with 4 La, edges with 4 La and 8 Co, and corners with 16 Co. Through its 4 P, Co shares edges with 2 Ca, 2 La and 4 Co, and corners with 4 Ca, 4 La and 4 Co (Co–P–Co 120°).", "The formation energy is relative to fcc Ca, double hcp La, ferromagnetic fcc Co (lower in r²SCAN than its usual form) and black P (measured enthalpies usually start from red P or else from white P, which lies higher).", "The relaxed crystal is itself among the listed phases, one built by analogy with a form of LaPrCo₄P₄.", "The magnetic order is undecided, since the lowest states are too close to rank with confidence."]}, "run_times": {"relaxation_and_ground_state": ["The learned potential PET-OMat, first guess at the structure, which DFT may not use (10 atoms): 11 s on 4 vCPUs (AMD EPYC).", "r²SCAN single point, 6 runs (10 atoms): from 9 s (72 k-points, spin-polarised) to 44 s (256 k-points, spin-polarised, light settings) on 4 vCPUs, summing to 2.5 min.", "r²SCAN single point, 14 runs (spin-polarised): from 8 s (20 atoms, 128 k-points, light settings) to 33 s (20 atoms, 324 k-points) on 16 vCPUs, summing to 3.5 min.", "r²SCAN relaxation, 3 runs (spin-polarised): from 14 s (10 atoms, 256 k-points, 5 steps) to 33 s (20 atoms, 128 k-points, 6 steps) on 16 vCPUs (AMD EPYC), summing to 76 s.", "r²SCAN single point, 2 runs (10 atoms, 256 k-points, spin-polarised, light settings): 47 to 55 s each on 4 vCPUs (AMD EPYC).", "r²SCAN single point with band energies (10 atoms, 648 k-points, bands at 156 k-points, spin-polarised): 15 s on 16 vCPUs (AMD EPYC).", "Together these used 98 vCPU-minutes."]}}